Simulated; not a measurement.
{"material": "amorphous SiO₂/largely crystalline HfO₂ with an oxide layer of 50% Pa and 50% Ti, at 3.6×10¹⁴ cations/cm²", "family": "thinner and thicker dipole layers between amorphous silica and largely crystalline hafnia", "design": {"dopant": "Pa", "codopant": "Ti", "share": 50, "cations": 4}, "added_cations_1e14_per_cm2": {"Pa": 1.81, "Ti": 1.81}, "method": "Learned potentials made this structure. NEP89 quenched the two films, and PET-MAD relaxed them, and then, with every mass set to 25 u, melted the middle of the stack at 5000 K, held it at 3200 K for 4.5 ps, cooled it to 1400 K in 9 ps and then to 100 K, and relaxed it. r²SCAN at 500 eV (PAW, Γ point, dipole correction) then relaxed it for up to 12 steps, towards 0.12 eV/Å. Atoms tagged 0 stayed where the potentials put them, and those tagged 2 moved as one body. The undoped stacks' and crystalline oxides' values were calculated beforehand in the DFT code, with the same PAW files. A threshold shift is the vacuum step of a blank, which is the same stack with a layer of HfO₂, less this stack's. The blank's layer has as many cations as this one. What HSE06 adds to the blank is taken from a blank with eight. No cell was tested for whether bonds still join the silica to the hafnia.", "check_against_measurements": "At this dose the method failed its check. With La, Al and Y, mean shifts from the blank were 0.165 V off, where predicting no shift gives 0.166, though the three came out in the measured order. From the stack with no layer, which wasn't the check's zero, they were 0.05 V off. The measured values were interpolated or scaled from other doses, and the other elements and quantities are unchecked at this one. No measured shift was compared for Pa. Measured with Ti alone, in other stacks: about +0.25 V for 1 nm of its oxide (Maeng et al., Applied Physics Letters 96, 082905, 2010).", "limits": "There is no silicon channel, gate metal or fixed charge, and the layer was put at the interface by hand. The potentials have no explicit long-range electrostatics. PET-MAD's energies favour large dipoles more than r²SCAN's do, so it probably exaggerates differences between layers. The slab's free faces can set its gap. The melt's height is fixed by an assumed volume for each oxide, which the added thickness mostly repeats.", "note": "This is one small glass. Its step scatters from glass to glass by 0.6 to 1.2 V, depending on the layer, so only the mean of many is a prediction. A state's shares are as the DFT code divides it among the atoms, and another division would give other shares.", "zero_of_the_shifts": "The blank only adds HfO₂ to HfO₂, which should shift nothing, yet its vacuum step lies 0.21 ± 0.05 V from that of the stack with no layer, for an unknown cause. So the zero of these shifts is unsure by about that much, and those from the blank were mostly more negative than the measured ones. This layer's mean shift is negative from the blank and positive from the stack with no layer, so the calculation doesn't show which way it moves a threshold.", "threshold_shift_of_all_cells_V": {"mean": -0.113, "standard_error": 0.058, "cells": 128, "mean_from_the_stack_with_no_layer": 0.1}, "r2SCAN": {"vacuum_step_hafnia_less_silica_eV": -2.061, "slab_gap_eV": 2.524, "highest_filled_state_shares": {"O": 0.93, "Si": 0.02, "Hf": 0.04, "Ti": 0.0, "Pa": 0.01}, "lowest_empty_state_shares": {"O": 0.09, "Si": 0.0, "Hf": 0.0, "Ti": 0.0, "Pa": 0.9}, "threshold_shift_V": 0.747, "largest_force_left_eV_per_angstrom": 0.105, "dopants": {"Pa": {"effective_coordination_number": 5.67, "oxygen_bond_angstrom": 2.217, "share_of_its_oxygens_on_Si": 0.25, "share_of_its_oxygens_on_Hf": 0.83}, "Ti": {"effective_coordination_number": 4.26, "oxygen_bond_angstrom": 1.855, "share_of_its_oxygens_on_Si": 0.22, "share_of_its_oxygens_on_Hf": 0.78}}, "Si_O_Si_bridges": 45, "oxygens_on_one_Si": 7, "O_O_bonds": 0}, "structure_from_the_learned_potentials": {"cell_angstrom": [10.5, 10.5, 28.0], "elements": "O Si O Si O O O Si Si Si Si O O O O O O O Si O O O O O O O O Si Si O O O Si Si Si Si O O O O O Si O Si Si O O Si O O O Si Si Si O O Si O O O O O O O O O O Si Si O O Si O O O O Hf O Hf O Hf O O O O O O O Hf O O O O Hf O Hf Hf Hf Hf Hf O O O O O O O O Hf Hf O O O O O O O O Hf Hf O O Hf O Hf O O Hf O Hf O Hf O O Hf O Hf O Hf Hf O Hf O O O O O Ti Pa O O Pa Ti O O O O", "tags": "1110001101110111100011001101110100101100111100011110000000010000010000011221121111111212211212212211222212111121112221121222222221121121221211221111111111111", "positions_angstrom": [[8.417, 5.593, 12.097], [2.718, 3.112, 11.184], [6.058, 2.481, 9.725], [8.991, 2.382, 6.427], [5.299, 9.043, 7.327], [9.316, 6.219, 5.342], [7.861, 8.452, 17.976], [9.391, 1.818, 11.376], [4.609, 7.704, 7.91], [2.137, 5.319, 12.897], [5.704, 2.666, 11.304], [9.769, 3.404, 11.39], [9.418, 9.768, 7.689], [1.004, 9.525, 12.336], [7.132, 5.325, 9.806], [3.632, 5.266, 13.753], [4.258, 5.284, 9.557], [3.86, 3.095, 8.215], [1.38, 1.75, 6.786], [6.755, 5.609, 5.334], [4.287, 3.404, 11.4], [4.494, 7.7, 9.581], [10.026, 8.776, 5.34], [5.055, 3.831, 6.075], [6.728, 3.772, 11.901], [8.286, 1.481, 10.263], [8.08, 2.36, 7.781], [4.277, 6.453, 10.688], [9.864, 5.041, 11.341], [2.963, 6.294, 11.641], [10.437, 7.407, 7.539], [8.916, 1.267, 12.804], [5.292, 5.45, 6.008], [2.692, 6.386, 6.358], [2.55, 0.692, 9.427], [8.342, 5.941, 8.967], [5.644, 6.275, 11.628], [9.701, 5.569, 9.807], [0.071, 2.704, 6.7], [8.96, 0.892, 5.723], [2.104, 3.955, 9.913], [1.08, 10.216, 13.803], [0.59, 5.644, 12.151], [0.571, 9.835, 10.804], [9.948, 10.167, 6.191], [8.339, 5.241, 7.526], [8.464, 3.611, 5.508], [7.297, 1.683, 9.039], [7.778, 7.036, 15.692], [1.835, 9.807, 9.817], [4.995, 0.493, 16.745], [4.161, 2.634, 6.693], [5.199, 0.071, 7.842], [8.218, 5.172, 5.908], [0.951, 0.298, 6.188], [2.693, 2.35, 6.021], [10.4, 7.28, 5.908], [2.547, 5.174, 7.452], [3.906, 0.121, 8.82], [10.081, 8.775, 10.057], [8.208, 7.57, 8.808], [5.4, 6.366, 7.374], [3.919, 6.022, 5.324], [6.625, 0.3, 8.549], [1.715, 1.569, 8.35], [2.045, 3.659, 12.535], [4.995, 1.237, 6.715], [9.597, 8.398, 8.539], [3.162, 4.442, 8.779], [3.12, 7.67, 7.252], [1.366, 6.71, 5.507], [6.916, 5.294, 11.408], [10.496, 7.535, 16.686], [1.763, 9.749, 22.672], [1.764, 6.251, 22.676], [4.396, 2.464, 14.644], [4.212, 4.687, 18.308], [1.761, 2.749, 22.672], [6.943, 6.452, 17.416], [0.299, 6.215, 19.04], [3.958, 0.934, 18.357], [6.697, 4.774, 14.409], [2.94, 6.351, 18.212], [3.111, 7.434, 15.689], [8.102, 9.819, 15.665], [4.168, 4.501, 20.662], [8.307, 6.195, 18.847], [9.417, 4.507, 20.661], [2.914, 8.0, 22.247], [5.432, 6.296, 19.019], [10.478, 9.719, 18.969], [9.421, 7.999, 20.663], [0.546, 4.448, 16.942], [2.91, 1.0, 22.244], [6.689, 1.002, 20.859], [1.815, 6.153, 16.315], [0.328, 9.749, 21.142], [5.578, 6.251, 21.146], [4.122, 8.014, 18.563], [9.645, 7.865, 18.593], [9.414, 1.006, 20.66], [1.443, 4.501, 20.858], [9.454, 9.753, 22.61], [9.452, 2.754, 22.612], [2.414, 9.862, 14.585], [9.456, 6.251, 22.618], [10.33, 2.792, 19.023], [7.76, 0.861, 18.129], [9.639, 0.992, 18.469], [9.639, 4.652, 18.443], [6.693, 4.502, 20.856], [1.355, 5.337, 14.513], [5.561, 5.013, 16.864], [5.434, 8.155, 16.991], [4.164, 1.001, 20.662], [7.015, 6.251, 22.675], [4.205, 9.752, 22.62], [9.713, 3.21, 14.767], [4.76, 4.373, 14.977], [8.159, 1.002, 22.244], [2.41, 1.803, 17.25], [4.205, 6.248, 22.615], [8.164, 8.0, 22.246], [1.448, 8.0, 20.856], [2.91, 4.499, 22.246], [7.012, 2.753, 22.673], [6.695, 8.0, 20.858], [5.574, 2.752, 21.146], [7.014, 9.75, 22.673], [6.754, 9.965, 17.158], [10.216, 9.715, 14.548], [5.576, 9.75, 21.147], [2.693, 1.54, 10.803], [5.324, 9.81, 19.054], [0.325, 2.751, 21.143], [5.757, 1.389, 12.292], [8.162, 4.502, 22.246], [1.439, 1.0, 20.855], [9.039, 1.068, 14.75], [0.327, 6.252, 21.146], [4.764, 2.766, 18.81], [3.854, 9.268, 15.724], [4.17, 8.007, 20.665], [4.202, 2.75, 22.614], [7.135, 1.666, 14.936], [8.323, 4.739, 16.857], [3.144, 4.414, 16.468], [9.291, 8.2, 15.35], [8.67, 5.099, 14.668], [3.06, 9.497, 17.738], [0.096, 0.881, 10.848], [1.294, 2.756, 15.754], [5.606, 1.166, 14.122], [0.906, 1.333, 14.08], [9.654, 7.003, 14.137], [5.264, 9.908, 14.45], [10.181, 1.377, 16.557]]}, "structure_after_r2SCAN": {"cell_angstrom": [10.5, 10.5, 28.0], "elements": "O Si O Si O O O Si Si Si Si O O O O O O O Si O O O O O O O O Si Si O O O Si Si Si Si O O O O O Si O Si Si O O Si O O O Si Si Si O O Si O O O O O O O O O O Si Si O O Si O O O O Hf O Hf O Hf O O O O O O O Hf O O O O Hf O Hf Hf Hf Hf Hf O O O O O O O O Hf Hf O O O O O O O O Hf Hf O O Hf O Hf O O Hf O Hf O Hf O O Hf O Hf O Hf Hf O Hf O O O O O Ti Pa O O Pa Ti O O O O", "tags": "1110001101110111100011001101110100101100111100011110000000010000010000011221121111111212211212212211222212111121112221121222222221121121221211221111111111111", "positions_angstrom": [[8.424, 5.589, 12.059], [2.71, 3.13, 11.17], [5.996, 2.516, 9.639], [8.991, 2.382, 6.427], [5.299, 9.043, 7.327], [9.316, 6.219, 5.342], [7.757, 8.791, 17.552], [9.395, 1.861, 11.256], [4.609, 7.704, 7.91], [2.123, 5.42, 12.793], [5.691, 2.68, 11.223], [9.819, 3.427, 11.3], [9.418, 9.768, 7.689], [0.914, 9.728, 12.296], [7.13, 5.329, 9.8], [3.593, 5.487, 13.663], [4.265, 5.288, 9.546], [3.86, 3.095, 8.215], [1.38, 1.75, 6.786], [6.755, 5.609, 5.334], [4.278, 3.415, 11.37], [4.513, 7.723, 9.57], [10.026, 8.776, 5.34], [5.055, 3.831, 6.075], [6.722, 3.765, 11.841], [8.184, 1.572, 10.272], [8.08, 2.36, 7.781], [4.278, 6.481, 10.645], [9.875, 5.051, 11.277], [2.92, 6.369, 11.537], [10.437, 7.407, 7.539], [8.966, 1.293, 12.689], [5.292, 5.45, 6.008], [2.692, 6.386, 6.358], [2.551, 0.698, 9.424], [8.342, 5.941, 8.967], [5.631, 6.285, 11.608], [9.716, 5.589, 9.766], [0.071, 2.704, 6.7], [8.96, 0.892, 5.723], [2.092, 3.968, 9.905], [1.18, 10.534, 13.673], [0.58, 5.695, 12.073], [0.537, 9.887, 10.732], [9.948, 10.167, 6.191], [8.339, 5.241, 7.526], [8.464, 3.611, 5.508], [7.254, 1.706, 9.0], [7.79, 7.264, 15.414], [1.839, 9.808, 9.808], [4.902, 0.857, 16.512], [4.161, 2.634, 6.693], [5.199, 0.071, 7.842], [8.218, 5.172, 5.908], [0.951, 0.298, 6.188], [2.693, 2.35, 6.021], [10.4, 7.28, 5.908], [2.547, 5.174, 7.452], [3.906, 0.121, 8.82], [10.077, 8.768, 10.055], [8.208, 7.57, 8.808], [5.4, 6.366, 7.374], [3.919, 6.022, 5.324], [6.625, 0.3, 8.549], [1.715, 1.569, 8.35], [2.069, 3.741, 12.52], [4.995, 1.237, 6.715], [9.597, 8.398, 8.539], [3.162, 4.442, 8.779], [3.12, 7.67, 7.252], [1.366, 6.71, 5.507], [6.898, 5.298, 11.391], [10.429, 7.753, 16.519], [1.547, 10.106, 22.441], [1.548, 6.608, 22.445], [4.432, 2.707, 14.464], [4.094, 5.022, 18.096], [1.545, 3.105, 22.442], [6.833, 6.804, 17.147], [0.124, 6.565, 18.831], [3.879, 1.276, 18.108], [6.669, 5.014, 14.212], [2.817, 6.704, 17.937], [2.838, 7.802, 15.334], [8.179, 10.005, 15.22], [3.952, 4.858, 20.432], [8.142, 6.579, 18.618], [9.201, 4.863, 20.43], [2.697, 8.356, 22.017], [5.284, 6.657, 18.786], [10.297, 10.065, 18.739], [9.205, 8.355, 20.432], [0.404, 4.782, 16.745], [2.694, 1.356, 22.014], [6.472, 1.358, 20.628], [1.703, 6.473, 16.157], [0.111, 10.106, 20.912], [5.362, 6.607, 20.916], [4.02, 8.38, 18.351], [9.475, 8.219, 18.361], [9.198, 1.362, 20.429], [1.227, 4.858, 20.627], [9.238, 10.11, 22.38], [9.236, 3.11, 22.381], [2.702, 10.409, 14.132], [9.24, 6.607, 22.387], [10.119, 3.141, 18.812], [7.653, 1.095, 17.677], [9.459, 1.329, 18.229], [9.481, 4.998, 18.235], [6.476, 4.859, 20.626], [1.304, 5.403, 14.405], [5.458, 5.338, 16.665], [5.309, 8.442, 16.732], [3.948, 1.357, 20.431], [6.799, 6.607, 22.444], [3.989, 10.108, 22.389], [9.586, 3.487, 14.574], [4.772, 4.595, 14.822], [7.943, 1.358, 22.013], [2.345, 2.144, 17.018], [3.989, 6.605, 22.385], [7.948, 8.357, 22.016], [1.232, 8.357, 20.626], [2.694, 4.855, 22.016], [6.795, 3.109, 22.443], [6.479, 8.356, 20.627], [5.358, 3.109, 20.915], [6.798, 10.106, 22.442], [6.683, 10.257, 16.542], [10.519, 9.951, 14.656], [5.36, 10.106, 20.916], [2.66, 1.552, 10.814], [5.093, 10.129, 18.846], [0.109, 3.108, 20.912], [5.759, 1.396, 12.208], [7.946, 4.858, 22.015], [1.223, 1.357, 20.625], [9.109, 1.295, 14.616], [0.111, 6.608, 20.916], [4.677, 3.114, 18.62], [3.762, 9.531, 15.501], [3.954, 8.363, 20.434], [3.985, 3.107, 22.384], [7.121, 1.778, 14.881], [8.179, 5.039, 16.674], [3.049, 4.677, 16.308], [9.372, 8.461, 15.098], [8.649, 5.379, 14.523], [2.945, 9.8, 17.412], [0.038, 0.922, 10.622], [1.268, 3.155, 15.546], [5.601, 1.343, 14.035], [0.849, 1.63, 13.939], [9.742, 7.262, 13.908], [5.504, 10.047, 14.552], [10.18, 1.752, 16.394]]}, "run_times": ["melt and quench of 2 cells with the learned potential PET-MAD, 64 runs (157 atoms): 2,881 to 5,072 s each on 4 vCPUs (AMD EPYC, Intel Xeon).", "r²SCAN relaxation, 128 runs (157 atoms): 194 to 1,286 s each on 16 vCPUs (AMD EPYC, Intel Xeon).", "HSE06 single point, 4 runs (157 atoms): 409 to 692 s each on 16 vCPUs (AMD EPYC)."]}